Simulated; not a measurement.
{"formula": "TiO2", "space_group": "P4_2/mnm", "property": "shifts of the vibrations at Γ with pressure", "method": {"name": "harmonic modes at Γ, from force constants by perturbation theory in r²SCAN, in cells with 2% less and more volume, with the shape and atoms relaxed", "program": "The DFT code, with our own scripts for the modes and their slopes", "known_error": "In our tests on 14 insulators without moments, half of 62 measured slopes, all under 10 cm⁻¹ per GPa, were met within 0.4, and nine in ten within 1.1."}, "notes": ["A Grüneisen parameter is −d ln ν/d ln V, and a slope is that times the frequency over the bulk modulus, both at zero pressure and 0 K.", "In our tests, two codes' Grüneisen parameters differed by up to 0.15 for lines above 170 cm⁻¹, and mostly by up to 0.4 for those from 90 to 150, and none under 90 was compared. For a line near 90 cm⁻¹ that pressure softens fast, they were −5.9 and −4.4.", "Polar modes are taken at their transverse frequencies.", "Wavevectors q are in the reciprocal axes of the conventional cell.", "The remaining notes are on the crystal's structure and ground state.", "A real form can lie above another if it is made at high pressure or temperature. DFT can also misrank two forms, as r²SCAN puts rutile above anatase, and hcp Co above bcc.", "The gap in r²SCAN is typically 20 to 30% too narrow, by our tests."], "caution": "Some of these results are doubtful; see the notes after them.", "values": {"highest_mode_slope_cm-1_per_GPa": 5.3, "highest_mode_gruneisen_parameter": 1.5, "least_gruneisen_parameter_of_modes_from_50_cm-1": -5.0, "modes": [{"frequency_cm-1": 75, "symmetry": "B1u", "allowed_in": "neither Raman nor infrared", "gruneisen_parameter": 20.6, "slope_cm-1_per_GPa": 6.7, "kinetic_energy_and_motion": "Ti 100%"}, {"frequency_cm-1": 82, "symmetry": "A2u", "allowed_in": "infrared", "gruneisen_parameter": 45.1, "slope_cm-1_per_GPa": 16.1, "kinetic_energy_and_motion": "O 60%, Ti 40%; stretches Ti–O"}, {"frequency_cm-1": 87, "symmetry": "Eu", "allowed_in": "infrared", "gruneisen_parameter": 35.9, "slope_cm-1_per_GPa": 13.6, "kinetic_energy_and_motion": "O 56%, Ti 44%; stretches Ti–O"}, {"frequency_cm-1": 147, "symmetry": "B1g", "allowed_in": "Raman", "gruneisen_parameter": -5.0, "slope_cm-1_per_GPa": -3.2, "kinetic_energy_and_motion": "O 100%"}, {"frequency_cm-1": 376, "symmetry": "Eu", "allowed_in": "infrared", "gruneisen_parameter": 1.82, "slope_cm-1_per_GPa": 3.0, "kinetic_energy_and_motion": "O 54%, Ti 46%"}, {"frequency_cm-1": 389, "symmetry": "B1u", "allowed_in": "neither Raman nor infrared", "gruneisen_parameter": 2.39, "slope_cm-1_per_GPa": 4.0, "kinetic_energy_and_motion": "O 100%"}, {"frequency_cm-1": 435, "symmetry": "A2g", "allowed_in": "neither Raman nor infrared", "gruneisen_parameter": 0.42, "slope_cm-1_per_GPa": 0.8, "kinetic_energy_and_motion": "O 100%"}, {"frequency_cm-1": 456, "symmetry": "Eg", "allowed_in": "Raman", "gruneisen_parameter": 1.56, "slope_cm-1_per_GPa": 3.1, "kinetic_energy_and_motion": "O 100%"}, {"frequency_cm-1": 492, "symmetry": "Eu", "allowed_in": "infrared", "gruneisen_parameter": 0.74, "slope_cm-1_per_GPa": 1.6, "kinetic_energy_and_motion": "O 50%, Ti 50%"}, {"frequency_cm-1": 600, "symmetry": "A1g", "allowed_in": "Raman", "gruneisen_parameter": 1.66, "slope_cm-1_per_GPa": 4.3, "kinetic_energy_and_motion": "O 100%; stretches Ti–O"}, {"frequency_cm-1": 811, "symmetry": "B2g", "allowed_in": "Raman", "gruneisen_parameter": 1.5, "slope_cm-1_per_GPa": 5.3, "kinetic_energy_and_motion": "O 100%; stretches Ti–O"}], "bulk_modulus_GPa": 230, "percent_change_of_axes_for_1_percent_of_volume": {"a": 0.41, "c": 0.18}}, "measured": ["The measured highest Raman-active phonon that isn't an LO mode is 826 cm⁻¹, at room temperature, by Raman scattering, on a single crystal (Porto et al., Physical Review, 1967).", "A measured frequency includes anharmonicity, which a harmonic one leaves out, and a mode that the measurement doesn't see can lie higher.", "Measured: bulk modulus 215 GPa (rutile).", "Measured: bulk modulus 215.5 GPa (rutile, adiabatic, ultrasonic).", "Measured: bulk modulus 210 GPa (rutile)."], "structure": {"cell": {"a": 4.597, "c": 2.953}, "sites": [["Ti", "2a", 0, 0, 0], ["O", "4f", 0.3046, 0.3046, 0]], "relaxed_in": "r²SCAN", "starting_structure": "a measured one from the Crystallography Open Database"}, "ground_state": {"method": "r²SCAN", "program": "dft", "energy_above_hull_meV_per_atom": 14, "magnetic_order": "none"}, "notes_on_the_results": {"notes": ["The lines at 82 and 87 cm⁻¹ would turn imaginary within the range of volume, so their slopes hold only close to the relaxed crystal.", "Its harmonic spectrum, by frozen waves, has a mode of 22i cm⁻¹ at q = (1/2, 1/2, 1/4), so the crystal may distort at 0 K, and all of this is for the undistorted structure.", "The remaining notes are on the crystal's structure and ground state.", "The crystal lies 14 meV per atom above another structure of this formula, a measured one (COD 7206075) in space group I4_1/amd."]}, "run_times": {"this_property": ["r²SCAN relaxation in a fixed cell, 5 runs (6 atoms, 576 k-points): from 7 s (2 steps) to 10 s (3 steps) on 4 vCPUs (AMD EPYC), summing to 42 s.", "r²SCAN DFPT Γ-point phonons with their ground state, 3 runs (6 atoms, 216 k-points): 49 to 53 s each on 4 vCPUs (AMD EPYC), summing to 2.5 min.", "Together these used 13 vCPU-minutes."]}}